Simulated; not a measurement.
{"formula": "NiSnSe4", "space_group": "C2/m", "property": "plasma frequency and Fermi velocity", "method": {"name": "r²SCAN+rVV10", "program": "The DFT code and BoltzTraP2 26.3.1", "known_error": "In our tests on 28 metals, its plasma frequencies missed the measured ones by 13% in the median and were mostly too high, most of all in the magnets Fe and FeSn, at 1.7 and 2.6 times the measured."}, "notes": ["BoltzTraP2 interpolated the bands from 2368 irreducible k-points. The sums over the Fermi surface are at 300 K, without spin–orbit coupling. The plasma frequency is Drude's, unscreened. All electrons are taken to have one mean free path λ, which isn't calculated. Correlations that make electrons heavier are left out."], "caution": "Some of these results are doubtful; see the notes after them.", "values": {"plasma_frequency_eV": 1.02, "rms_fermi_velocity_1e5_m_per_s": 2.95, "resistivity_times_mean_free_path_1e-16_ohm_m2": 166, "lowest_plasma_frequency_eV": 0.85, "highest_plasma_frequency_eV": 1.24, "resistivity_times_mean_free_path_along_best_axis_1e-16_ohm_m2": 122, "resistivity_times_mean_free_path_along_worst_axis_1e-16_ohm_m2": 235}, "structure": {"cell": {"a": 11.377, "b": 3.705, "c": 6.372, "beta": 100.37}, "sites": [["Ni", "2a", 0, 0, 0], ["Sn", "2d", 0, 0.5, 0.5], ["Se", "4i", 0.1325, 0, 0.3454], ["Se", "4i", 0.3818, 0, 0.0979]], "relaxed_in": "r²SCAN+rVV10", "starting_structure": "a calculated one from the Open Quantum Materials Database"}, "ground_state": {"method": "r²SCAN+rVV10", "program": "dft", "energy_above_hull_meV_per_atom": 62, "magnetic_order": "none"}, "notes_on_the_results": {"notes": ["The plasma frequency is 1.24 eV along a, 0.93 along b and 0.85 normal to the ab plane, with a root mean square of 1.02. On their own k-mesh, these sums have 0.10 states per eV and atom at the Fermi level.", "The resistivity times λ is 122 × 10⁻¹⁶ Ω m² at 4° from the normal to the bc plane, 177 along b and 235 at 4° from c, with a harmonic mean of 166.", "In this method it has few carriers, whose number rests on a slight overlap of the bands, so these figures are only rough.", "The remaining notes are on the crystal's structure and ground state.", "The crystal's relaxation began in space group P-1 with 6 atoms in the primitive cell, and ended within 0.03 Å of the higher symmetry of space group C2/m."]}, "run_times": {"this_property": ["r²SCAN+rVV10 single point with band energies, 6 runs (6 atoms, 378 k-points): from 13 s (bands at 320 k-points) to 22 s (bands at 1,184 k-points) on 16 vCPUs (AMD EPYC), summing to 1.7 min.", "BoltzTraP2, band interpolation and Boltzmann transport, 3 runs (6 atoms): from 3 s (3 bands, 309 irreducible k-points) to 30 s (3 bands, 2,368 irreducible k-points) on 4 vCPUs (AMD EPYC), summing to 38 s.", "Together these used 30 vCPU-minutes."]}}